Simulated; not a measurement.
{"formula": "SrCaSb2As2", "space_group": "Pm", "property": "relaxed structure and formation energy", "method": {"name": "r²SCAN+rVV10", "program": "dft"}, "notes": ["A learned potential took the relaxation's first steps, and DFT finished it. No distortion of lower symmetry was looked for, except any that an order of spins or orbitals brings, so the crystal may be unstable against one.", "The values with spin–orbit coupling rest on a further run, with no atom moved. All the others leave it out.", "The hull is built from a list of measured and predicted phases of these elements, in the same method. Most of those were relaxed by a learned potential and then loosely by DFT, which in a few left the potential's cell as it was.", "The states at the Fermi level are averaged over about 0.1 eV.", "A label such as Sb1 counts that element's sites, in the structure's order.", "Our list of phases has no other structure of this formula, so none was compared."], "structure": {"cell": {"a": 4.391, "b": 4.234, "c": 8.996, "beta": 102.86}, "sites": [["Sr", "1a", 0, 0, 0], ["Ca", "1b", 0.1766, 0.5, 0.3923], ["Sb", "1a", 0.3685, 0, 0.7016], ["Sb", "1b", 0.7999, 0.5, 0.6718], ["As", "1a", 0.6284, 0, 0.2881], ["As", "1b", 0.5605, 0.5, 0.129]], "relaxed_in": "r²SCAN+rVV10", "before_relaxation": {"source": "a calculated one from the Open Quantum Materials Database", "space_group": "Pm", "cell": {"a": 4.415, "b": 4.3, "c": 9.046, "beta": 103.03}, "sites": [["Sr", "1a", 0, 0, 0], ["Ca", "1b", 0.1801, 0.5, 0.3915], ["Sb", "1a", 0.366, 0, 0.6984], ["Sb", "1b", 0.8045, 0.5, 0.6734], ["As", "1a", 0.6322, 0, 0.2898], ["As", "1b", 0.5614, 0.5, 0.1293]]}}, "values": {"formation_energy_eV_per_atom": -0.842, "energy_above_hull_meV_per_atom": 31, "cohesive_energy_eV_per_atom": 3.49, "band_gap_eV": 0.0, "states_at_fermi_level_per_eV_per_atom": 0.27, "unenhanced_sommerfeld_coefficient_mJ_per_K2_per_mol_of_atoms": 0.63, "density_g_per_cm3": 5.31, "volume_Å3_per_atom": 27.18, "magnetic_order": "none", "formation_energy_with_spin_orbit_eV_per_atom": -0.844, "band_gap_with_spin_orbit_eV": 0.0, "states_at_fermi_level_with_spin_orbit_per_eV_per_atom": 0.27, "dimensions_of_bonding": 3, "is_polar": true, "nearest_neighbours_Å": {"As–As": 2.54, "Sb–Sb": 2.89, "Ca–As": 3.17, "Sr–As": 3.25}, "neighbours": {"Sr": "6 As at 3.25 to 3.36 Å and 4 Sb (1 at 3.40, 1 at 3.43 and 2 at 3.58 Å)", "Ca": "6 As at 3.17 to 3.20 Å and 4 Sb (1 at 3.28, 1 at 3.30 and 2 at 3.45 Å)", "Sb1": "4 Sb (2 at 2.89 and 2 at 3.24 Å), 2 Sr at 3.40 and 3.43 Å and 2 Ca at 3.45 Å", "Sb2": "4 Sb (2 at 2.89 and 2 at 3.24 Å), 2 Ca at 3.28 and 3.30 Å and 2 Sr at 3.58 Å", "As1": "2 As at 2.54 Å (113° apart), 4 Ca (2 at 3.18 and 2 at 3.19 Å) and 2 Sr at 3.34 and 3.36 Å", "As2": "2 As at 2.54 Å (113° apart), 2 Ca at 3.17 and 3.20 Å and 4 Sr (2 at 3.25 and 2 at 3.26 Å)"}, "lowest_mixture_of_other_formulas": [{"formula": "SrSbAs", "space_group": "P2_1/m", "share_of_atoms": 0.5, "formation_energy_eV_per_atom": -0.886, "structure_is_from": "Alexandria"}, {"formula": "CaAs", "space_group": "P-62m", "share_of_atoms": 0.333, "formation_energy_eV_per_atom": -1.292, "structure_is_from": "the Materials Project"}, {"formula": "Sb", "share_of_atoms": 0.167}], "energy_above_that_mixture_meV_per_atom": 31}, "notes_on_the_results": {"notes": ["Through its 6 As, Sr shares faces with 2 Sr and 2 Ca, edges with 2 Sr and 4 Ca, and corners with 4 Sr (Sr–As–Sr 139°). Through its 6 As, Ca shares faces with 2 Sr and 2 Ca, edges with 4 Sr and 2 Ca, and corners with 4 Ca (Ca–As–Ca 147°). That count leaves out Sb.", "The formation energy is relative to fcc Sr (ferromagnetic in r²SCAN+rVV10, unlike the real metal; the moments lower that metal by about 8 meV per Sr atom), fcc Ca, rhombohedral Sb and grey As.", "No moments survive from a start with parallel spins.", "Its electrons could fill whole bands, but these overlap the next by at least 1.12 eV."], "on_the_method": {"known_error": "On compounds with a large volume per atom in our tests, it missed measured formation enthalpies by 0.06 eV per atom and volumes by 1.7% on average. Its competing phases and elements may have used any of our builds. Put on one zero, their energies agreed within 0.13 meV per atom in nine of ten, but about one magnetic run in fifty ended in another state."}}, "run_times": {"relaxation_and_ground_state": ["The learned potential PET-MAD, first guess at the structure, which DFT may not use (6 atoms): 13 s on 4 vCPUs (AMD EPYC).", "r²SCAN+rVV10 single point, 3 runs (6 atoms): from 12 s (196 k-points, light settings) to 22 s (196 k-points, spin-polarised, light settings) on 4 vCPUs (AMD EPYC), summing to 51 s.", "r²SCAN+rVV10 relaxation, 3 runs (6 atoms): from 16 s (252 k-points, 5 steps) to 49 s (600 k-points, 11 steps) on 16 vCPUs (AMD EPYC), summing to 86 s.", "r²SCAN+rVV10 single point with band energies (6 atoms, 270 k-points, bands at 380 k-points): 11 s on 16 vCPUs (AMD EPYC).", "r²SCAN+rVV10 single point with density of states (6 atoms, 147 k-points, 1,176-point k-mesh for the density of states): 12 s on 16 vCPUs (AMD EPYC).", "r²SCAN+rVV10+SOC single point with density of states (6 atoms, 147 k-points, 1,176-point k-mesh for the density of states): 30 s on 16 vCPUs (AMD EPYC).", "Together these used 41 vCPU-minutes."]}}